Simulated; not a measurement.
{"formula": "LiTlCdSe3", "space_group": "Cm", "property": "Bader charges", "method": {"name": "r²SCAN+rVV10, with Bader's analysis of the density", "program": "our DFT code", "known_error": "In our tests on over 100 crystals, our DFT code's and VASP's mean charges of an element differed by 0.01 e in the median, and by about 0.3 e at most, in perchlorates, where our DFT code's match a calculation with all the electrons."}, "notes": ["Sites are numbered by element in the order of the structure's list, and are given only where an element's atoms differ by 0.05 e or more.", "A Bader charge is not an oxidation state: in a salt it's usually smaller, and in an alloy it also counts how the atoms share the space.", "Our own script averages the atoms' charges, and gives any maximum of the density on a bond between two like atoms of a non-metal or metalloid to those atoms.", "The values leave out spin–orbit coupling.", "The remaining notes are on the crystal's structure and ground state.", "Without spin–orbit coupling, a narrow gap in r²SCAN+rVV10 of a compound of Sb, Te, Hg or Tl can be too wide as well as too narrow.", "With spin–orbit coupling a gap in r²SCAN+rVV10 is usually too narrow, so it needn't be nearer the real one than the gap without."], "values": {"mean_charges_e": {"Li": 0.88, "Tl": 0.77, "Cd": 0.8, "Se": -0.81}, "charges_of_unlike_sites_e": {"Se1": -0.8, "Se2": -0.9, "Se3": -0.74}, "mean_basin_volumes_Å3": {"Li": 3.7, "Tl": 26.4, "Cd": 22.3, "Se": 37.0}}, "structure": {"cell": {"a": 14.129, "b": 4.281, "c": 5.962, "beta": 114.91}, "sites": [["Li", "2a", 0, 0, 0], ["Tl", "2a", 0.3367, 0, 0.3673], ["Cd", "2a", 0.6609, 0, 0.6781], ["Se", "2a", 0.1579, 0, 0.4131], ["Se", "2a", 0.5009, 0, 0.79], ["Se", "2a", 0.8383, 0, 0.0902]], "relaxed_in": "r²SCAN+rVV10", "starting_structure": "a calculated one, made by putting other elements into a structure from the Materials Project or the Crystallography Open Database and relaxing it with the learned potential PET-OMat"}, "ground_state": {"method": "r²SCAN+rVV10", "program": "our DFT code", "energy_above_hull_meV_per_atom": 5, "magnetic_order": "none"}, "run_times": {"this_property": ["Our DFT code, r²SCAN+rVV10 single point with Bader charges (6 atoms, 243 k-points): 39 s on 4 vCPUs (Intel Xeon)."]}}